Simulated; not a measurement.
{"formula": "YNb2Ru3", "space_group": "P4/mmm", "property": "magnetic ground state among collinear orders", "method": {"name": "r²SCAN", "program": "dft", "known_error": "On metals with no moment on V to Ni or in an f shell in our tests, it told rightly whether a magnet has a net moment or is an antiferromagnet in 4 of 7, gave moments to 7 of 18 that have no magnetic order, and made weak magnets' moments several times too large. Its competing phases and elements may have used any of our builds. Put on one zero, their energies agreed within 0.13 meV per atom in nine of ten, but about one magnetic run in fifty ended in another state."}, "notes": ["The moments are spins alone, and a site's is that within a sphere whose radius is about 0.4 of its atom's shortest bond.", "A label such as Ru2 counts that element's sites, in the structure's order."], "caution": "Some of these results are doubtful; see the notes after them.", "structure": {"cell": {"a": 3.167, "c": 10.338}, "sites": [["Y", "1a", 0, 0, 0], ["Nb", "2g", 0, 0, 0.3411], ["Ru", "1d", 0.5, 0.5, 0.5], ["Ru", "2h", 0.5, 0.5, 0.2056]], "relaxed_in": "r²SCAN", "starting_structure": "a calculated one from the Alexandria database"}, "values": {"magnetic_order": "antiferromagnetic", "kind_of_order_is_decided_in_this_method": true, "net_moment_μB_per_formula_unit": 0.0, "site_moments_μB": {"Y": [0.06, -0.06], "Ru2": [0.26, -0.26]}, "list_of_orders": [{"order": "the ground state's order (spins opposed in none of the Ru2–Ru2 pairs at 3.17 Å and all at 6.07 Å)", "energy_meV_per_magnetic_atom": -8.1}, {"order": "spins opposed in all of the Ru2–Ru2 pairs at 3.17 Å and all at 6.07 Å", "energy_meV_per_magnetic_atom": -7.3}, {"order": "parallel spins", "energy_meV_per_magnetic_atom": 0}, {"order": "spins opposed in all of the Ru2–Ru2 pairs at 3.17 Å and none at 6.07 Å", "energy_meV_per_magnetic_atom": 1.2}]}, "ground_state": {"method": "r²SCAN", "program": "dft", "energy_above_hull_meV_per_atom": 5}, "notes_on_the_results": {"notes": ["By their coarse meshes of k-points, the list's energies can be several meV off.", "Spins are parallel out to 5.30 Å, and opposed in all of the Ru2–Ru2 pairs at 6.09 Å and in none at 6.17 Å. The spins form (001) layers 4.2 to 6.1 Å apart, two up and two down. DFT often gives a metal weak moments that the real one lacks, so this one's may not be real.", "This is the lowest state found from 13 collinear starts. The list's distances and energies, per magnetic atom, are from rougher runs with fewer k-points, on the structure relaxed from parallel spins. With the two compared states relaxed and with the full k-points, this state lies 8.7 meV per magnetic atom below parallel spins. The list leaves out further states, from +5.6 up. The atoms that count as magnetic here are 2/3 of the Ru."]}}